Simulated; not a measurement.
{"molecule": "ZrEtCl", "what": "How chloro(ethyl)zirconium ionises, takes up an electron and breaks into ions, in the gas", "formula": "C2H5ClZr", "ligands": {"Et": "ethyl"}, "about": "Each species is calculated as one molecule in vacuum, in its lowest form found. Molecules are chosen to fill series, and some have never been made.", "note": "ZrEtCl has 1 further Zr–C contact at a bonding distance (2.60 Å) and 1 further Zr–H contact at a bonding distance (2.17 Å).", "series": ["The ions of MEtCl, in the gas", "The ions of ZrClX, in the gas", "The ions of ZrEtClₙ, in the gas", "Ions by the loss of Et from MEtCl, in the gas", "Ions by the loss of X from ZrClX, in the gas", "Ions by the loss of Et from ZrEtClₙ, in the gas", "Ions by the loss of Cl from MEtCl, in the gas", "Ions by the loss of Cl from ZrClX, in the gas", "Ions by the loss of Cl from ZrEtClₙ, in the gas"], "method": {"program": "PySCF 2.15.1, with density fitting. Our own code converges most of its orbitals, by direct minimisation, moves the atoms, and does some of its sums in a faster order.", "structures": "Relaxed in ωB97X-D3(BJ) and def2-TZVP (def2-SVP on C and H past 12 atoms), with core potentials beyond Kr, and with diffuse s and p functions for an anion. Differences of its forces gave the harmonic vibrations. Hirshfeld's charges and spins rest on spherical, spin-restricted Hartree–Fock atoms in their ground configurations, with fractional fillings.", "search": "A neutral's shapes, conformers and spins were searched with the learned potential OrbMol-v2, and then with DFT. Each ion was relaxed in its likely spins, first in def2-SVP, from the neutral's structure, from forms that the potential proposed and, with up to 8 atoms, from stretched and bent ones. It's the lowest form that any start reached, even if its bonds changed. Other isomers weren't searched for, and may lie lower. For ZrEt⁺, a low form with other bonds that the search had passed over was then tried in ωB97M-V. Whatever its spin, such a further form is given only if, with the shared terms, it's over 0.05 eV below the first in ωB97M-V, and below it in another functional too.", "energies": "Differences of single points on those structures, with all electrons and scalar relativity (X2C), in x2c-TZVPPall with diffuse s, p and d functions (on H, x2c-TZVPall with a diffuse s). Each electronic state is the lowest found in ωB97X-D3(BJ), and the other methods start from it. Open shells are unrestricted, and so is a singlet where that was found to lower it. The main method is ωB97M-V, whose VV10 term is added after convergence, and B2GP-PLYP is a double hybrid. Each species has the spin that is lowest in ωB97M-V, unless all three other functionals put another lower. PBE0, and r²SCAN more so, tend to spread a hole or an extra electron too widely, which makes such ions too stable. An anion counts only if it holds its electron, in ωB97M-V and at its own structure, since the energy of one that doesn't depends on the basis.", "CCSD(T)": "On BHandHLYP's determinant of the same state, in x2c-QZVPPall with diffuse s to f functions (on H, x2c-TZVPPall with diffuse s and p). The empty orbitals are cut to the natural ones with fillings over about 10⁻⁴, and MP2 adds the rest. The valence is correlated, with the outer core of groups 1 to 12 and the filled d shell of groups 13 and 14. It isn't extrapolated to a complete basis.", "shared_terms": "Every method's value includes the same spin–orbit shift, from two-component X2C with Boettger's screening, in a split-valence basis, with 30% exact and 70% non-collinear Slater exchange, whose spin part is scaled where a transition metal's spin would otherwise change. In tests that scaling itself lowered a state by up to 0.14 eV (2% of an ionisation energy), and which states had it isn't recorded. The shift can also miss much of a degenerate level's lowering, which matters most in small radicals of heavy metals. Adiabatic values and thresholds are for 0 K, with the same unscaled zero-point energies. Vertical ones have none. An affinity is positive where the anion lies below the neutral.", "neutrals_whose_search_was_refined_in_PBE0-D3(BJ)_in_dft": ["ZrCl", "C2H5", "ZrEt"]}, "checks_against_measurements": ["On 24 measured vertical ionisation energies of transition metals' compounds (d⁰ and d¹⁰ halides and oxides, metallocenes and two carbonyls), ωB97M-V is off by a mean of 0.22 eV (2.3%), which passes the limit of 5% that was set beforehand, as do its trends. It had no case like this one, so this counts as unchecked.", "On 23 measured adiabatic ionisation energies of transition metals' compounds (small oxides, carbonyls, Cp compounds and three monofluorides), ωB97M-V is off by a mean of 0.22 eV (2.9%), which passes the limit of 5% that was set beforehand, as do its trends. It had no case like this one, so this counts as unchecked.", "On 36 measured adiabatic electron affinities of transition metals' compounds (mostly oxides and carbonyls, with only two halides), ωB97M-V is off by a mean of 0.20 eV (9.8%), which passes the limit of 12% that was set beforehand, as do its trends. It had no case like this one, so this counts as unchecked.", "On 14 measured vertical detachment energies (two thirds of them of metal halides' closed-shell anions), ωB97M-V is off by a mean of 0.13 eV (2.7%), but that is too few to judge. It gave no value for 1 more. Its mean signed error is -2.0%, and its largest is 0.22 eV. Its differences between related molecules are 17% off, and 5 of the 5 that are clearly not zero have the right sign. The other methods' mean errors are PBE0-D3(BJ) 11.1% on 14, r²SCAN-D4 15.0% on 14, B2GP-PLYP-D3(BJ) 5.4% on 14, CCSD(T) 1.2% on 14.", "On 16 measured thresholds of dissociative ionisation (of halomethanes, three hydrides and three carbonyls), ωB97M-V is off by a mean of 0.25 eV (2.1%), which passes the limit of 3% that was set beforehand, as do its trends. It had no case like this one, so this counts as unchecked.", "Vertical affinities and the other thresholds have no check of their own."], "check_of_the_search": "120 of these molecules, of up to 25 atoms, were drawn at random and calculated again from other starts, with twice the search. Of 63 main-group ones, 59 kept their ionisation energies and adiabatic affinity within 0.05 eV (about 0.5% of an ionisation energy), and in 1 a value changed by over 0.2 eV or only one search found the ion. Of 57 with a transition metal, 54 kept their ionisation energies and adiabatic affinity within 0.05 eV (about 0.5% of an ionisation energy), and in none a value changed by over 0.2 eV or only one search found the ion.", "check_in_a_second_code": "Psi4 1.11 repeated ωB97M-V's single points for 56 small molecules drawn at random, from its own first guess and with no search for the electronic state. Of 99 adiabatic ionisation energies and affinities, 88 agree within 0.02 eV (about 0.2% of an ionisation energy, or 1% of an affinity), and 9 differ by over 0.1 eV. In 8 of those Psi4's total energies are the higher, as they would be if it stopped in a higher state. The median difference is 0.3 meV. ", "doubts": ["Some of these results are doubtful; see the notes after them."], "ionisation": {"vertical_ionisation_energy": {"eV": {"ωB97M-V": 6.38, "PBE0-D3(BJ)": 6.5, "r²SCAN-D4": 6.54, "B2GP-PLYP-D3(BJ)": 6.45, "CCSD(T)": 6.51}, "agreement": "They agree on its sign, and span 0.16 eV (3% of ωB97M-V's).", "of_which_eV": {"spin–orbit": 0.0}}, "adiabatic_ionisation_energy": {"eV": {"ωB97M-V": 6.28, "PBE0-D3(BJ)": 6.35, "r²SCAN-D4": 6.38, "B2GP-PLYP-D3(BJ)": 6.29, "CCSD(T)": 6.34}, "agreement": "They agree on its sign, and span 0.10 eV (2% of ωB97M-V's).", "of_which_eV": {"zero-point": 0.01, "spin–orbit": 0.0}}, "the_ion's_relaxation_from_the_neutral's_structure_in_ωB97M-V_eV": -0.11, "the_orbital_that_is_emptied_in_ωB97M-V": {"percent_on": {"Zr 4d": 47, "Zr 5s": 43, "beyond the free atoms' filled and partly filled shells": 5}, "rms_radius_Å": 1.8, "without_that_electron_it_is_a": "doublet"}}, "attachment": {"vertical_electron_affinity": {"eV": {"ωB97M-V": 0.73, "PBE0-D3(BJ)": 0.61, "r²SCAN-D4": 0.6, "B2GP-PLYP-D3(BJ)": 0.6, "CCSD(T)": 0.84}, "agreement": "They agree on its sign, and span 0.24 eV (33% of ωB97M-V's).", "of_which_eV": {"spin–orbit": 0.0}}, "adiabatic_electron_affinity": {"eV": {"ωB97M-V": 0.88, "PBE0-D3(BJ)": 0.68, "r²SCAN-D4": 0.7, "B2GP-PLYP-D3(BJ)": 0.77, "CCSD(T)": 0.99}, "agreement": "They agree on its sign, and span 0.31 eV (35% of ωB97M-V's).", "of_which_eV": {"zero-point": 0.03, "spin–orbit": 0.02}}, "anion's_vertical_detachment_energy": {"eV": {"ωB97M-V": 1.01, "PBE0-D3(BJ)": 0.83, "r²SCAN-D4": 0.84, "B2GP-PLYP-D3(BJ)": 0.87, "CCSD(T)": 1.11}, "agreement": "They agree on its sign, and span 0.28 eV (28% of ωB97M-V's).", "of_which_eV": {"spin–orbit": 0.01}}, "the_ion's_relaxation_from_the_neutral's_structure_in_ωB97M-V_eV": -0.11, "the_extra_electron's_orbital_in_the_relaxed_anion_in_ωB97M-V": {"percent_on": {"Zr 5s": 59, "Zr 4d": 32, "beyond the free atoms' filled and partly filled shells": 7}, "rms_radius_Å": 2.4, "without_that_electron_it_is_a": "triplet"}}, "breaking": {"a_threshold_is": "The least energy that an electron has to bring, for two parts at rest in their lowest forms. An ion can appear later than that, since no barrier or rate of breaking is calculated, and attachment happens only at the molecule's resonances, which aren't calculated either. A negative threshold means that the step gives out energy. To break a bond into neutrals or an ion pair, an electron usually has to excite the molecule first, which can take several eV more than the energy given. Only the breaks that are listed were calculated, and another, such as one within a ligand or the loss of H2 or HX, may need less.", "breaks": [{"parts": [{"species": "ZrCl", "name": "zirconium monochloride", "spins": {"ZrCl": "quartet", "ZrCl⁺": "triplet", "ZrCl⁻": "triplet"}, "in_ωB97M-V_eV": {"adiabatic ionisation energy": 6.52, "adiabatic electron affinity": 1.13}}, {"species": "C2H5", "name": "ethyl radical", "spins": {"C2H5": "doublet", "C2H5⁺": "singlet", "C2H5⁻": "singlet"}, "in_ωB97M-V_eV": {"adiabatic ionisation energy": 7.99, "adiabatic electron affinity": -0.24}}], "thresholds": [{"bond dissociation energy at 0 K": "ZrEtCl → ZrCl + C2H5", "eV": {"ωB97M-V": 2.96, "PBE0-D3(BJ)": 2.9, "r²SCAN-D4": 2.78, "B2GP-PLYP-D3(BJ)": 3.01, "CCSD(T)": 3.08}, "agreement": "They agree on its sign, and span 0.30 eV (10% of ωB97M-V's).", "of_which_eV": {"zero-point": -0.09, "spin–orbit": 0.0}}, {"dissociative ionisation": "e⁻ + ZrEtCl → ZrCl⁺ + C2H5 + 2 e⁻", "eV": {"ωB97M-V": 9.48, "PBE0-D3(BJ)": 9.52, "r²SCAN-D4": 9.44, "B2GP-PLYP-D3(BJ)": 9.47, "CCSD(T)": 9.56}, "agreement": "They agree on its sign, and span 0.12 eV (1% of ωB97M-V's).", "of_which_eV": {"zero-point": -0.08, "spin–orbit": 0.0}, "dissociation_energy_of_ZrEtCl⁺_into_these_in_ωB97M-V_eV": 3.21}, {"dissociative ionisation": "e⁻ + ZrEtCl → ZrCl + C2H5⁺ + 2 e⁻", "eV": {"ωB97M-V": 10.96, "PBE0-D3(BJ)": 11.06, "r²SCAN-D4": 11.06, "B2GP-PLYP-D3(BJ)": 11.1, "CCSD(T)": 11.17}, "agreement": "They agree on its sign, and span 0.21 eV (2% of ωB97M-V's).", "of_which_eV": {"zero-point": -0.05, "spin–orbit": 0.0}, "dissociation_energy_of_ZrEtCl⁺_into_these_in_ωB97M-V_eV": 4.68}, {"dissociative attachment": "e⁻ + ZrEtCl → ZrCl⁻ + C2H5", "eV": {"ωB97M-V": 1.83, "PBE0-D3(BJ)": 1.95, "r²SCAN-D4": 1.88, "B2GP-PLYP-D3(BJ)": 1.94, "CCSD(T)": 1.78}, "agreement": "They agree on its sign, and span 0.17 eV (9% of ωB97M-V's).", "of_which_eV": {"zero-point": -0.09, "spin–orbit": -0.01}, "dissociation_energy_of_ZrEtCl⁻_into_these_in_ωB97M-V_eV": 2.71}, {"dissociative attachment": "e⁻ + ZrEtCl → ZrCl + C2H5⁻", "eV": {"ωB97M-V": 3.21, "PBE0-D3(BJ)": 3.28, "r²SCAN-D4": 3.22, "B2GP-PLYP-D3(BJ)": 3.35, "CCSD(T)": 3.3}, "agreement": "They agree on its sign, and span 0.14 eV (4% of ωB97M-V's).", "of_which_eV": {"zero-point": -0.13, "spin–orbit": 0.0}, "dissociation_energy_of_ZrEtCl⁻_into_these_in_ωB97M-V_eV": 4.09}, {"ion pair": "e⁻ + ZrEtCl → ZrCl⁺ + C2H5⁻ + e⁻", "eV": {"ωB97M-V": 9.73, "PBE0-D3(BJ)": 9.91, "r²SCAN-D4": 9.88, "B2GP-PLYP-D3(BJ)": 9.81, "CCSD(T)": 9.78}, "agreement": "They agree on its sign, and span 0.18 eV (2% of ωB97M-V's).", "of_which_eV": {"zero-point": -0.12, "spin–orbit": 0.0}}]}, {"parts": [{"species": "ZrEt", "name": "ethylzirconium", "spins": {"ZrEt": "doublet", "ZrEt⁺": "triplet", "ZrEt⁻": "triplet"}, "in_ωB97M-V_eV": {"adiabatic ionisation energy, to ZrEt⁺ (rearranged)": 5.78, "adiabatic electron affinity": 0.61}, "notes": ["ZrEt⁺ has 1 new Zr–C contact at a bonding distance (2.53 Å) and 1 new Zr–H contact at a bonding distance (2.14 Å)."]}, {"species": "Cl", "name": "chlorine atom", "spins": {"Cl": "doublet", "Cl⁺": "triplet", "Cl⁻": "singlet"}, "in_ωB97M-V_eV": {"adiabatic ionisation energy": 12.99, "adiabatic electron affinity": 3.59}}], "thresholds": [{"bond dissociation energy at 0 K": "ZrEtCl → ZrEt + Cl", "eV": {"ωB97M-V": 5.27, "PBE0-D3(BJ)": 5.43, "r²SCAN-D4": 5.48, "B2GP-PLYP-D3(BJ)": 5.33, "CCSD(T)": 5.17}, "agreement": "They agree on its sign, and span 0.31 eV (6% of ωB97M-V's).", "of_which_eV": {"zero-point": -0.04, "spin–orbit": -0.07}}, {"dissociative ionisation": "e⁻ + ZrEtCl → ZrEt⁺ (rearranged) + Cl + 2 e⁻", "eV": {"ωB97M-V": 11.05, "PBE0-D3(BJ)": 11.09, "r²SCAN-D4": 11.18, "B2GP-PLYP-D3(BJ)": 11.1, "CCSD(T)": 11.14}, "agreement": "They agree on its sign, and span 0.13 eV (1% of ωB97M-V's).", "of_which_eV": {"zero-point": -0.03, "spin–orbit": -0.04}, "dissociation_energy_of_ZrEtCl⁺_into_these_in_ωB97M-V_eV": 4.77}, {"dissociative ionisation": "e⁻ + ZrEtCl → ZrEt + Cl⁺ + 2 e⁻", "eV": {"ωB97M-V": 18.25, "PBE0-D3(BJ)": 18.4, "r²SCAN-D4": 18.5, "B2GP-PLYP-D3(BJ)": 18.22, "CCSD(T)": 18.07}, "agreement": "They agree on its sign, and span 0.43 eV (2% of ωB97M-V's).", "of_which_eV": {"zero-point": -0.04, "spin–orbit": -0.04}, "dissociation_energy_of_ZrEtCl⁺_into_these_in_ωB97M-V_eV": 11.98}, {"dissociative attachment": "e⁻ + ZrEtCl → ZrEt⁻ + Cl", "eV": {"ωB97M-V": 4.66, "PBE0-D3(BJ)": 4.74, "r²SCAN-D4": 4.79, "B2GP-PLYP-D3(BJ)": 4.77, "CCSD(T)": 4.53}, "agreement": "They agree on its sign, and span 0.26 eV (6% of ωB97M-V's).", "of_which_eV": {"zero-point": -0.06, "spin–orbit": -0.04}, "dissociation_energy_of_ZrEtCl⁻_into_these_in_ωB97M-V_eV": 5.54}, {"dissociative attachment": "e⁻ + ZrEtCl → ZrEt + Cl⁻", "eV": {"ωB97M-V": 1.68, "PBE0-D3(BJ)": 1.91, "r²SCAN-D4": 1.91, "B2GP-PLYP-D3(BJ)": 1.82, "CCSD(T)": 1.65}, "agreement": "They agree on its sign, and span 0.26 eV (15% of ωB97M-V's).", "of_which_eV": {"zero-point": -0.04, "spin–orbit": -0.03}, "dissociation_energy_of_ZrEtCl⁻_into_these_in_ωB97M-V_eV": 2.56}, {"ion pair": "e⁻ + ZrEtCl → ZrEt⁺ (rearranged) + Cl⁻ + e⁻", "eV": {"ωB97M-V": 7.46, "PBE0-D3(BJ)": 7.57, "r²SCAN-D4": 7.61, "B2GP-PLYP-D3(BJ)": 7.59, "CCSD(T)": 7.62}, "agreement": "They agree on its sign, and span 0.16 eV (2% of ωB97M-V's).", "of_which_eV": {"zero-point": -0.03, "spin–orbit": 0.0}}]}], "notes": ["In ωB97M-V the lowest dissociative ionisation here is e⁻ + ZrEtCl → ZrCl⁺ + C2H5 + 2 e⁻, at 9.48 eV. It's the lowest in the other methods too.", "In ωB97M-V the lowest dissociative attachment here is e⁻ + ZrEtCl → ZrEt + Cl⁻, at 1.68 eV. Another is lower in r²SCAN-D4."]}, "structures": [{"species": "ZrEtCl", "spin": "triplet", "⟨S²⟩_in_ωB97M-V": 2.0, "spins_relaxed": ["singlet", "triplet"], "electronic_energies_of_other_low_spins_over_this_one_eV": {"singlet": {"ωB97M-V": 0.05, "PBE0-D3(BJ)": 0.17, "r²SCAN-D4": 0.18, "B2GP-PLYP-D3(BJ)": 0.11, "note": "This is a mixture of spins (⟨S²⟩ is 0.74 in ωB97M-V), so the pure singlet's gap may differ much."}}, "starts_relaxed": {"by the learned potential": 50, "by DFT": 2}, "in_ωB97X-D3(BJ)": {"parts": [{"part": "Zr", "count": 1, "Hirshfeld_charge_e": 0.41, "Hirshfeld_spin": 1.83}, {"part": "Et", "count": 1, "distances_Å": {"Zr–C": 2.201}, "Hirshfeld_charge_e": -0.15, "Hirshfeld_spin": 0.14}, {"part": "Cl", "count": 1, "distances_Å": {"Zr–Cl": 2.363}, "Hirshfeld_charge_e": -0.26, "Hirshfeld_spin": 0.04}], "angles_degrees": {"C–Zr–Cl": [127]}, "zero_point_energy_eV": 1.734, "atoms_Å": "Zr 0.000 0.000 0.000; C -1.887 -1.533 -0.910; C -2.180 -0.208 -0.222; H -2.170 -1.551 -1.963; H -2.309 -2.408 -0.413; H -0.773 -1.796 -0.949; H -2.697 -0.336 0.735; H -2.734 0.496 -0.839; Cl 1.312 1.843 -0.680"}}, {"species": "ZrEtCl⁺", "spin": "doublet", "⟨S²⟩_in_ωB97M-V": 0.75, "spins_relaxed": ["doublet", "quartet"], "starts_relaxed": {"by the learned potential": 40, "by DFT": 4}, "in_ωB97X-D3(BJ)": {"parts": [{"part": "Zr", "count": 1, "Hirshfeld_charge_e": 0.95, "Hirshfeld_spin": 0.94}, {"part": "Et", "count": 1, "distances_Å": {"Zr–C": 2.114}, "Hirshfeld_charge_e": 0.14, "Hirshfeld_spin": 0.04}, {"part": "Cl", "count": 1, "distances_Å": {"Zr–Cl": 2.276}, "Hirshfeld_charge_e": -0.09, "Hirshfeld_spin": 0.02}], "angles_degrees": {"C–Zr–Cl": [110]}, "zero_point_energy_eV": 1.745, "atoms_Å": "Zr 0.000 0.000 0.000; C -1.977 -1.407 -0.815; C -2.104 -0.013 -0.205; H -2.420 -1.487 -1.806; H -2.357 -2.203 -0.174; H -0.901 -1.727 -1.025; H -2.630 -0.002 0.754; H -2.521 0.735 -0.878; Cl 0.808 2.101 -0.337"}}, {"species": "ZrEtCl⁻", "spin": "doublet", "⟨S²⟩_in_ωB97M-V": 0.76, "spins_relaxed": ["doublet", "quartet"], "electronic_energies_of_other_low_spins_over_this_one_eV": {"quartet": {"ωB97M-V": 0.3, "PBE0-D3(BJ)": 0.06, "r²SCAN-D4": 0.08, "B2GP-PLYP-D3(BJ)": 0.25}}, "starts_relaxed": {"by the learned potential": 40, "by DFT": 5}, "in_ωB97X-D3(BJ)": {"parts": [{"part": "Zr", "count": 1, "Hirshfeld_charge_e": -0.21, "Hirshfeld_spin": 0.97}, {"part": "Et", "count": 1, "distances_Å": {"Zr–C": 2.232}, "Hirshfeld_charge_e": -0.41, "Hirshfeld_spin": 0.02}, {"part": "Cl", "count": 1, "distances_Å": {"Zr–Cl": 2.424}, "Hirshfeld_charge_e": -0.38, "Hirshfeld_spin": 0.01}], "angles_degrees": {"C–Zr–Cl": [142]}, "zero_point_energy_eV": 1.705, "atoms_Å": "Zr 0.000 0.000 0.000; C -2.172 -1.947 0.281; C -2.160 -0.413 0.379; H -2.447 -2.278 -0.725; H -2.843 -2.439 0.998; H -1.173 -2.384 0.467; H -2.080 -0.125 1.452; H -3.072 0.044 -0.005; Cl 1.475 1.651 -0.988"}}], "notes_on_the_results": {"doubts": ["The singlet of ZrEtCl lies too close to its triplet to be sure of its spin.", "In the reference determinant of B2GP-PLYP-D3(BJ), ZrEtCl⁻ is a mixture of spins (⟨S²⟩ is 1.13, against 0.75 for a pure doublet), which makes B2GP-PLYP-D3(BJ) less sure.", "The doublet of ZrCl lies too close to its quartet to be sure of its spin.", "In the reference determinant of B2GP-PLYP-D3(BJ), ZrCl⁻ is a mixture of spins (⟨S²⟩ is 2.22, against 2.00 for a pure triplet), which makes B2GP-PLYP-D3(BJ) less sure.", "The methods disagree on the spin of ZrEt: the quartet is lower in PBE0-D3(BJ) and r²SCAN-D4, by up to 0.14 eV. The relaxed ZrEt is taken as the doublet in every method.", "In the reference determinant of B2GP-PLYP-D3(BJ), ZrEt⁻ is a mixture of spins (⟨S²⟩ is 2.21, against 2.00 for a pure triplet), which makes B2GP-PLYP-D3(BJ) less sure.", "In the reference determinant of CCSD(T), ZrEtCl⁻ at the neutral's structure is a mixture of spins (⟨S²⟩ is 0.99, against 0.75 for a pure doublet), which makes CCSD(T) and B2GP-PLYP-D3(BJ) less sure."]}, "run_times": ["search over shapes, conformers and spins, with the learned potential OrbMol-v2 (9 atoms): 43 s on 4 vCPUs (AMD EPYC).", "ωB97X-D3(BJ) relaxations of a neutral species, with its vibrations, and its single points in four functionals and with spin–orbit coupling, and its ions at that structure, its Hartree–Fock orbitals and its dipole in small fields, in PySCF, 5 runs (1 to 9 atoms): 20 to 2,301 s each on 4 vCPUs (AMD EPYC).", "CCSD(T) in a quadruple-zeta basis, in PySCF, 9 runs (8 to 9 atoms): 207 to 1,532 s each on 8 vCPUs (AMD EPYC, Intel Xeon).", "search over the ions' shapes, conformers and spins, with the learned potential OrbMol-v2, 3 runs (7 to 9 atoms): 33 to 64 s each on 4 vCPUs (AMD EPYC).", "ωB97X-D3(BJ) relaxations of a cation, with its vibrations, and its single points in four functionals and with spin–orbit coupling, in PySCF, 5 runs (1 to 9 atoms): 14 to 874 s each on 4 vCPUs (AMD EPYC).", "ωB97X-D3(BJ) relaxations of an anion, with its vibrations, and its single points in four functionals and with spin–orbit coupling, in PySCF, 5 runs (1 to 9 atoms): 13 to 2,736 s each on 4 vCPUs (AMD EPYC, Intel Xeon).", "CCSD(T) in a quadruple-zeta basis, in PySCF, 9 runs (1 to 7 atoms): 6 to 272 s each on 4 vCPUs (AMD EPYC, Intel Xeon).", "ωB97X-D3(BJ) relaxations of a cation, with a single point in ωB97M-V, in PySCF (8 atoms): 112 s on 4 vCPUs (AMD EPYC)."]}